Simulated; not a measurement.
{"formula": "RbAgTiTe3", "space_group": "P2_1/m", "property": "electric field gradients and quadrupole couplings", "method": {"name": "r²SCAN+rVV10", "program": "dft", "known_error": "In our tests on 74 crystals, 83 quadrupole couplings of various elements lay typically 10% from the measured ones, and within 25% four times in five, though small ones can be far off."}, "notes": ["The gradients are for atoms at rest. Vzz is the tensor's principal value of largest size. A coupling is the size of eQVzz/h, for the isotope's tabulated quadrupole moment Q (Stone, IAEA, INDC(NDS)-0833, 2021). A site's number counts its element's sites in the structure's order.", "Spin–orbit coupling is left out, which can move the gradients at and beside Te. In our tests it moved some heavy elements' by next to nothing, and Bi's in Bi₂Se₃ by over half.", "The remaining notes are on the crystal's structure and ground state.", "r²SCAN+rVV10 puts Cu's and Ag's filled d levels too high, so such a compound's gap is typically 0.6 to 1.1 eV too narrow, and can close.", "With spin–orbit coupling a gap in r²SCAN+rVV10 is usually too narrow, so it needn't be nearer the real one than the gap without."], "values": {"sites": {"Rb": {"Vzz_1e21_V_per_m2": -2.03, "asymmetry": 0.46, "isotope": "87Rb", "quadrupole_coupling_size_MHz": 6.54, "highest_NQR_line_MHz": 3.38}, "Ag": {"Vzz_1e21_V_per_m2": 0.64, "asymmetry": 0.62}, "Ti": {"Vzz_1e21_V_per_m2": -2.63, "asymmetry": 0.04, "Vzz_axis": "at 12° to its shortest bond (to Te)", "isotope": "49Ti", "quadrupole_coupling_size_MHz": 15.7, "highest_NQR_line_MHz": 3.37}, "Te1": {"Vzz_1e21_V_per_m2": 13.0, "asymmetry": 0.72}, "Te2": {"Vzz_1e21_V_per_m2": 17.6, "asymmetry": 0.66}, "Te3": {"Vzz_1e21_V_per_m2": -10.2, "asymmetry": 0.3}}}, "structure": {"cell": {"a": 8.959, "b": 4.103, "c": 10.648, "beta": 112.21}, "sites": [["Rb", "2e", 0.2458, 0.25, 0.2186], ["Ag", "2e", 0.4318, 0.25, 0.8974], ["Ti", "2e", 0.8018, 0.25, 0.335], ["Te", "2e", 0.3942, 0.25, 0.629], ["Te", "2e", 0.7697, 0.25, 0.0712], ["Te", "2e", 0.9636, 0.25, 0.6225]], "relaxed_in": "r²SCAN+rVV10", "starting_structure": "a calculated one, made by putting other elements into a structure from the Materials Project or the Crystallography Open Database and relaxing it with the learned potential PET-OMat"}, "ground_state": {"method": "r²SCAN+rVV10", "program": "dft", "energy_above_hull_meV_per_atom": 23, "magnetic_order": "none"}, "notes_on_the_results": {"notes": ["The remaining notes are on the crystal's structure and ground state.", "Spin–orbit coupling takes the ground state's density of states at the Fermi level from 0.00 to 0.04 per eV per atom."]}, "run_times": {"this_property": ["r²SCAN+rVV10 single point with electric field gradients (12 atoms, 120 k-points): 8 s on 16 vCPUs (AMD EPYC)."]}}